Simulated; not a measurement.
{"formula": "C8H14N2O5", "space_group": "Cc", "property": "electric field gradients and quadrupole couplings", "method": {"name": "r²SCAN+rVV10", "program": "dft", "known_error": "In our tests on 74 crystals, 83 quadrupole couplings of various elements lay typically 10% from the measured ones, and within 25% four times in five, though small ones can be far off."}, "notes": ["The gradients are for atoms at rest. Vzz is the tensor's principal value of largest size. A coupling is the size of eQVzz/h, for the isotope's tabulated quadrupole moment Q (Stone, IAEA, INDC(NDS)-0833, 2021). A site's number counts its element's sites in the structure's order.", "Our tests had no ²H, and no ¹⁴N in a molecule. Where water or a CH₃, NH₃ or NH₄ group turns, a measured coupling is an average, and can be far smaller.", "The remaining notes are on the crystal's structure and ground state.", "In a crystal of molecules, the gap in r²SCAN+rVV10 was typically 35 to 45% narrower than by G₀W₀ in our tests."], "caution": "Some of these results are doubtful; see the notes after them.", "structure": {"cell": {"a": 5.2, "b": 18.807, "c": 9.926, "beta": 95.4}, "sites": [["C", "4a", 0, 0.0523, 0], ["C", "4a", 0.0424, 0.253, 0.7193], ["C", "4a", 0.1949, 0.0887, 0.9215], ["C", "4a", 0.2131, 0.3296, 0.2068], ["C", "4a", 0.2469, 0.4094, 0.8455], ["C", "4a", 0.2575, 0.443, 0.7091], ["C", "4a", 0.4032, 0.2437, 0.3496], ["C", "4a", 0.4778, 0.4129, 0.6364], ["H", "4a", 0.0379, 0.2539, 0.9404], ["H", "4a", 0.0587, 0.305, 0.6731], ["H", "4a", 0.059, -0.0036, 0.0117], ["H", "4a", 0.0616, 0.4079, 1.0034], ["H", "4a", 0.0704, 0.4347, 0.6509], ["H", "4a", 0.158, 0.0808, 0.2011], ["H", "4a", 0.1022, 0.3203, 0.3978], ["H", "4a", 0.2349, 0.2293, 0.7381], ["H", "4a", 0.2765, 0.5005, 0.7231], ["H", "4a", 0.2834, 0.196, 0.3519], ["H", "4a", 0.3357, 0.091, 0.7495], ["H", "4a", 0.3147, 0.448, 0.438], ["H", "4a", 0.4143, 0.3139, 0.0433], ["H", "4a", 0.4516, 0.3555, 0.6221], ["O", "4a", 0.0596, 0.3778, 0.161], ["O", "4a", 0.0524, 0.4314, 0.9121], ["O", "4a", 0.1917, 0.0676, 0.7943], ["O", "4a", 0.345, 0.1337, 0.972], ["O", "4a", 0.4052, 0.3654, 0.8912], ["N", "4a", 0.2417, 0.3074, 0.3364], ["N", "4a", 0.3708, 0.2926, 0.1328]], "relaxed_in": "r²SCAN+rVV10", "starting_structure": "a measured one from the Crystallography Open Database"}, "values": {"sites": {"C1": {"Vzz_1e21_V_per_m2": 0.75, "asymmetry": 0.37}, "C2": {"Vzz_1e21_V_per_m2": 2.94, "asymmetry": 0.37}, "C3": {"Vzz_1e21_V_per_m2": 4.11, "asymmetry": 0.83}, "C4": {"Vzz_1e21_V_per_m2": 2.77, "asymmetry": 0.08}, "C5": {"Vzz_1e21_V_per_m2": 4.07, "asymmetry": 0.86}, "C6": {"Vzz_1e21_V_per_m2": 0.89, "asymmetry": 0.42}, "C7": {"Vzz_1e21_V_per_m2": 3.21, "asymmetry": 0.46}, "C8": {"Vzz_1e21_V_per_m2": -0.86, "asymmetry": 0.85}, "H1": {"Vzz_1e21_V_per_m2": 2.69, "asymmetry": 0.05, "isotope": "2H", "quadrupole_coupling_size_MHz": 0.186, "highest_NQR_line_MHz": 0.142}, "H2": {"Vzz_1e21_V_per_m2": 2.75, "asymmetry": 0.04, "isotope": "2H", "quadrupole_coupling_size_MHz": 0.19, "highest_NQR_line_MHz": 0.144}, "H3": {"Vzz_1e21_V_per_m2": 2.68, "asymmetry": 0.02, "isotope": "2H", "quadrupole_coupling_size_MHz": 0.185, "highest_NQR_line_MHz": 0.14}, "H4": {"Vzz_1e21_V_per_m2": 2.54, "asymmetry": 0.15, "isotope": "2H", "quadrupole_coupling_size_MHz": 0.176, "highest_NQR_line_MHz": 0.138}, "H5": {"Vzz_1e21_V_per_m2": 2.69, "asymmetry": 0.04, "isotope": "2H", "quadrupole_coupling_size_MHz": 0.186, "highest_NQR_line_MHz": 0.141}, "H6": {"Vzz_1e21_V_per_m2": 2.74, "asymmetry": 0.03, "isotope": "2H", "quadrupole_coupling_size_MHz": 0.19, "highest_NQR_line_MHz": 0.144}, "H7": {"Vzz_1e21_V_per_m2": 3.07, "asymmetry": 0.18, "isotope": "2H", "quadrupole_coupling_size_MHz": 0.212, "highest_NQR_line_MHz": 0.169}, "H8": {"Vzz_1e21_V_per_m2": 2.69, "asymmetry": 0.04, "isotope": "2H", "quadrupole_coupling_size_MHz": 0.186, "highest_NQR_line_MHz": 0.141}, "H9": {"Vzz_1e21_V_per_m2": 2.68, "asymmetry": 0.05, "isotope": "2H", "quadrupole_coupling_size_MHz": 0.185, "highest_NQR_line_MHz": 0.142}, "H10": {"Vzz_1e21_V_per_m2": 2.58, "asymmetry": 0.05, "isotope": "2H", "quadrupole_coupling_size_MHz": 0.178, "highest_NQR_line_MHz": 0.136}, "H11": {"Vzz_1e21_V_per_m2": 2.45, "asymmetry": 0.15, "isotope": "2H", "quadrupole_coupling_size_MHz": 0.17, "highest_NQR_line_MHz": 0.134}, "H12": {"Vzz_1e21_V_per_m2": 2.73, "asymmetry": 0.04, "isotope": "2H", "quadrupole_coupling_size_MHz": 0.189, "highest_NQR_line_MHz": 0.143}, "H13": {"Vzz_1e21_V_per_m2": 3.05, "asymmetry": 0.18, "isotope": "2H", "quadrupole_coupling_size_MHz": 0.211, "highest_NQR_line_MHz": 0.168}, "H14": {"Vzz_1e21_V_per_m2": 2.75, "asymmetry": 0.04, "isotope": "2H", "quadrupole_coupling_size_MHz": 0.19, "highest_NQR_line_MHz": 0.144}, "O1": {"Vzz_1e21_V_per_m2": 12.4, "asymmetry": 0.57, "isotope": "17O", "quadrupole_coupling_size_MHz": 7.66, "highest_NQR_line_MHz": 2.18}, "O2": {"Vzz_1e21_V_per_m2": 12.8, "asymmetry": 0.25, "isotope": "17O", "quadrupole_coupling_size_MHz": 7.9, "highest_NQR_line_MHz": 2.34}, "O3": {"Vzz_1e21_V_per_m2": 12.7, "asymmetry": 0.25, "isotope": "17O", "quadrupole_coupling_size_MHz": 7.87, "highest_NQR_line_MHz": 2.33}, "O4": {"Vzz_1e21_V_per_m2": -14.3, "asymmetry": 0.17, "isotope": "17O", "quadrupole_coupling_size_MHz": 8.86, "highest_NQR_line_MHz": 2.64}, "O5": {"Vzz_1e21_V_per_m2": -14.6, "asymmetry": 0.14, "isotope": "17O", "quadrupole_coupling_size_MHz": 9.03, "highest_NQR_line_MHz": 2.7}, "N1": {"Vzz_1e21_V_per_m2": -8.45, "asymmetry": 0.31, "Vzz_axis": "at 81° to the line to its nearest atom, an H", "isotope": "14N", "quadrupole_coupling_size_MHz": 4.18, "highest_NQR_line_MHz": 3.46}, "N2": {"Vzz_1e21_V_per_m2": -8.39, "asymmetry": 0.34, "Vzz_axis": "at 80° to the line to its nearest atom, an H", "isotope": "14N", "quadrupole_coupling_size_MHz": 4.15, "highest_NQR_line_MHz": 3.46}}}, "ground_state": {"method": "r²SCAN+rVV10", "program": "dft", "energy_above_hull_meV_per_atom": 119, "magnetic_order": "none"}, "notes_on_the_results": {"notes": ["By Löwdin's projections, N1's p orbital along the axis of Vzz holds 1.65 electrons, and the two across it 1.23 each on average; N2's p orbital along the axis of Vzz holds 1.64 electrons, and the two across it 1.23 each on average. These counts move charge from anions to cations, so they compare only between sites with like neighbours, and to about 0.03 electron. In our tests such counts followed large changes of a gradient, but not always those of about 10%.", "Where the asymmetry is near 1, Vzz's sign and axis say little.", "The remaining notes are on the crystal's structure and ground state.", "Its volume ends 6% smaller than in the measured structure from which it began. The calculation leaves out thermal and zero-point expansion."]}, "run_times": {"this_property": ["r²SCAN+rVV10 single point with electric field gradients (58 atoms, 80 k-points): 29 s on 16 vCPUs (AMD EPYC).", "r²SCAN+rVV10 single point (58 atoms, 80 k-points): 36 s on 16 vCPUs (AMD EPYC).", "Together these used 17 vCPU-minutes."]}}